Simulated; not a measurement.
{"formula": "CrZr3Te8", "space_group": "R-3m", "property": "relaxed structure and formation energy", "method": {"name": "r²SCAN+rVV10", "program": "dft", "known_error": "On layered crystals in our tests, it missed measured formation enthalpies by 0.08 eV per atom and volumes by 1.9% on average. Its competing phases and elements may have used any of our builds. Put on one zero, their energies agreed within 0.13 meV per atom in nine of ten, but about one magnetic run in fifty ended in another state."}, "notes": ["The values with spin–orbit coupling rest on a further run, with no atom moved and the spins started along c. All the others leave it out.", "The hull is built from a list of measured and predicted phases of these elements, in the same method. Most of those were relaxed by a learned potential and then loosely by DFT, which in a few left the potential's cell as it was.", "In our tests the cohesive energies of 22 transition metals missed by 0.4 eV per atom on average, and a compound carries its elements' errors in proportion.", "The states at the Fermi level are averaged over about 0.1 eV.", "A label such as Te1 counts that element's sites, in the structure's order.", "The formation energy is relative to antiferromagnetic bcc Cr, ω-Zr (lower in r²SCAN+rVV10 than its usual form) and trigonal Te.", "Our list of phases has no other structure of this formula, so none was compared.", "r²SCAN+rVV10 can give a metal moments that are too large, or that the real one lacks, and can choose the wrong order."], "values": {"formation_energy_eV_per_atom": -0.851, "energy_above_hull_meV_per_atom": 43, "cohesive_energy_eV_per_atom": 4.33, "band_gap_eV": 0.0, "states_at_fermi_level_per_eV_per_atom": 0.26, "unenhanced_sommerfeld_coefficient_mJ_per_K2_per_mol_of_atoms": 0.6, "density_g_per_cm3": 6.06, "volume_Å3_per_atom": 30.77, "magnetic_order": "antiferromagnetic", "kind_of_order_is_decided_in_this_method": true, "net_moment_μB_per_formula_unit": 0.0, "formation_energy_with_spin_orbit_eV_per_atom": -0.852, "band_gap_with_spin_orbit_eV": 0.0, "states_at_fermi_level_with_spin_orbit_per_eV_per_atom": 0.24, "dimensions_of_bonding": 2, "is_polar": false, "nearest_neighbours_Å": {"Cr–Te": 2.78, "Zr–Te": 2.89}, "neighbours": {"Cr": "6 Te at 2.78 Å [CrTe₆ octahedron, angles 85 to 95°]", "Zr": "6 Te at 2.89 Å [ZrTe₆ octahedron, angles 85 to 95°]", "Te1": "3 Zr at 2.89 Å", "Te2": "1 Cr at 2.78 Å and 2 Zr at 2.89 Å"}, "shortest_distances_of_other_pairs_Å": {"Cr–Zr": 3.92, "Zr–Zr": 3.92}, "lowest_mixture_of_other_formulas": [{"formula": "ZrTe2", "space_group": "P-3m1", "share_of_atoms": 0.625, "formation_energy_eV_per_atom": -1.057, "structure_is_from": "the Materials Project"}, {"formula": "Cr2Te3", "space_group": "P-31c", "share_of_atoms": 0.208, "formation_energy_eV_per_atom": -0.454, "structure_is_from": "the Materials Project"}, {"formula": "ZrTe3", "space_group": "P2_1/m", "share_of_atoms": 0.167, "formation_energy_eV_per_atom": -0.831, "structure_is_from": "the Materials Project"}], "energy_above_that_mixture_meV_per_atom": 43}, "structure": {"cell": {"a": 7.837, "c": 20.821}, "sites": [["Cr", "3a", 0, 0, 0], ["Zr", "9e", 0.5, 0, 0], ["Te", "6c", 0, 0, 0.2468], ["Te", "18h", 0.1601, 0.8399, 0.0836]], "relaxed_in": "r²SCAN+rVV10", "before_relaxation": {"source": "a guess, made by putting other elements into a known structure and scaling its cell", "space_group": "C2/m", "cell": {"a": 13.408, "b": 7.729, "c": 8.935, "beta": 120.61}, "sites": [["Cr", "2a", 0, 0, 0], ["Zr", "2b", 0, 0.5, 0], ["Zr", "4e", 0.25, 0.25, 0], ["Te", "4i", 0.2402, 0, 0.2233], ["Te", "4i", 0.2563, 0, 0.7729], ["Te", "8j", 0.0065, 0.2468, 0.7767]]}}, "notes_on_the_results": {"notes": ["DFT reaches this structure both by itself and after a learned potential has taken the relaxation's first steps. No distortion of lower symmetry was looked for, except any that an order of spins or orbitals brings, so the crystal may be unstable against one.", "The crystal's relaxation began in space group C2/m with 12 atoms in the primitive cell, and ended within 0.03 Å of the higher symmetry of space group R-3m.", "Through its 6 Te, Cr shares edges with 6 Zr. Through its 6 Te, Zr shares edges with 2 Cr and 4 Zr.", "The strongest bonds, judged by their lengths, form layers, and the shortest contact between those is Te–Te at 4.03 Å."]}, "run_times": {"relaxation_and_ground_state": ["The learned potential PET-OMat, first guess at the structure, which DFT may not use (12 atoms): 10 s on 4 vCPUs (AMD EPYC).", "r²SCAN+rVV10 single point, 2 runs (12 atoms, 3×3×3 k-mesh, spin-polarised): 17 to 18 s each on 4 vCPUs (AMD EPYC).", "r²SCAN+rVV10 single point, 12 runs (spin-polarised, light settings): from 10 s (12 atoms, 5×5×5 k-mesh) to 71 s (24 atoms, 64 k-points) on 16 vCPUs, summing to 5.5 min.", "r²SCAN+rVV10 relaxation, 9 runs (spin-polarised): from 9 s (12 atoms, 48 k-points, 2 steps) to 2.6 min (24 atoms, 60 k-points, 11 steps) on 16 vCPUs, summing to 11 min.", "r²SCAN+rVV10 single point with band energies (24 atoms, 144 k-points, bands at 124 k-points, spin-polarised): 2.6 min on 16 vCPUs (AMD EPYC).", "r²SCAN+rVV10 single point with density of states (24 atoms, 24 k-points, 192-point k-mesh for the density of states, spin-polarised): 2.0 min on 16 vCPUs (Intel Xeon).", "r²SCAN+rVV10+SOC single point with density of states (24 atoms, 24 k-points, 192-point k-mesh for the density of states): 3.7 min on 16 vCPUs (Intel Xeon).", "Together these used 6.6 vCPU-hours."]}}